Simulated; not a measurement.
{"series": "Capture at the levels of Ru_Ti in tetragonal SrTiO₃", "what_changes": "the charge", "about": "These values are gathered from the members' own records, and the series may have further members that aren't given here. A pair of members is compared in the methods that have both. The methods disagree on it if two put it in opposite orders, each by more than any stated margin, and it's otherwise too close to tell if one is within that margin. Signs are counted likewise. A percentage is null where the mean size is within the margin. Agreement between methods doesn't show that they're right.", "quantities": [{"quantity": "the level above the valence band, in eV", "methods_and_checks": ["DFT, in supercells of 120 to 224 sites, with the screened hybrid HSE06, r²SCAN with 1/ε∞ of exact exchange (DD-r²SCAN), the middle-range hybrid HISS and plain r²SCAN. Each has its own band edges and its own curves, along the line between the two charges' minima. A small v is a vacancy. HSE06's levels passed their lab check, missing 55 measured ones, mostly in Si, Ge and GaN, by 0.13 eV on average (10% of the gap), while HISS's and r²SCAN's failed it. HSE06's differences within a host missed by 0.14 eV, nearly their own mean size, its only three in oxides were about 0.4 eV too shallow, and no gate oxide or silicon nitride was checked."], "members": [{"member": "(+2/+1)", "note": "Its own record has further notes.", "HSE06": 0.42, "DD-r²SCAN": 0.5, "HISS": 0.43}, {"member": "(+1/0)", "note": "Its own record has further notes.", "HSE06": 1.89, "DD-r²SCAN": 2.16, "HISS": 2.13, "r²SCAN": 1.46}, {"member": "(0/-1)", "note": "Its own record has further notes.", "HSE06": 2.33, "DD-r²SCAN": 2.58, "HISS": 2.73}, {"member": "(-1/-2)", "note": "Its own record has further notes.", "HSE06": 2.74, "DD-r²SCAN": 2.98, "HISS": 3.35, "r²SCAN": 1.92}]}, {"quantity": "the mean of the two charges' relaxation energies, in eV", "methods_and_checks": ["DFT, in supercells of 120 to 224 sites, with the screened hybrid HSE06, r²SCAN with 1/ε∞ of exact exchange (DD-r²SCAN), the middle-range hybrid HISS and plain r²SCAN. Each has its own band edges and its own curves, along the line between the two charges' minima. A small v is a vacancy. These missed their lab check: 20 in HSE06, mostly in GaN, were too large by 0.17 eV on average (53% of their mean), as an offset and not a factor, though changes within a host were good to 28%."], "members": [{"member": "(+2/+1)", "note": "Its own record has further notes. r²SCAN's rests on an extended curve.", "HSE06": 0.8, "DD-r²SCAN": 0.78, "HISS": 0.9, "r²SCAN": 0.66}, {"member": "(+1/0)", "note": "Its own record has further notes.", "HSE06": 0.88, "DD-r²SCAN": 0.89, "HISS": 0.99}, {"member": "(0/-1)", "note": "Its own record has further notes.", "HSE06": 0.82, "DD-r²SCAN": 0.82, "HISS": 0.95, "r²SCAN": 0.63}, {"member": "(-1/-2)", "note": "Its own record has further notes.", "HSE06": 0.64, "DD-r²SCAN": 0.63, "r²SCAN": 0.5}]}, {"quantity": "the classical barrier to capturing an electron, in eV, where the level is in the gap and the curves give one under 2.5", "methods_and_checks": ["DFT, in supercells of 120 to 224 sites, with the screened hybrid HSE06, r²SCAN with 1/ε∞ of exact exchange (DD-r²SCAN), the middle-range hybrid HISS and plain r²SCAN. Each has its own band edges and its own curves, along the line between the two charges' minima. A small v is a vacancy. These missed their lab check: half of 16 in HSE06 were 0.12 to 2.3 eV where the measured activation energy is under 0.09, so a high one doesn't show that the real capture is slow."], "members": [{"member": "(+2/+1)", "note": "Its own record has further notes."}, {"member": "(+1/0)", "note": "Its own record has further notes. HSE06's, DD-r²SCAN's, HISS's and r²SCAN's rest on an extended curve.", "HSE06": 0.09, "r²SCAN": 0.01}, {"member": "(0/-1)", "note": "Its own record has further notes. HSE06's, DD-r²SCAN's and HISS's rest on an extended curve.", "HSE06": 0.01, "DD-r²SCAN": 0.04, "HISS": 0.04, "r²SCAN": 0.0}, {"member": "(-1/-2)", "note": "Its own record has further notes.", "HSE06": 0.0, "DD-r²SCAN": 0.01, "HISS": 0.0, "r²SCAN": 0.01}]}, {"quantity": "the classical barrier to capturing a hole, in eV, where the level is in the gap and the curves give one under 2.5", "methods_and_checks": ["DFT, in supercells of 120 to 224 sites, with the screened hybrid HSE06, r²SCAN with 1/ε∞ of exact exchange (DD-r²SCAN), the middle-range hybrid HISS and plain r²SCAN. Each has its own band edges and its own curves, along the line between the two charges' minima. A small v is a vacancy. These missed their lab check: half of 16 in HSE06 were 0.12 to 2.3 eV where the measured activation energy is under 0.09, so a high one doesn't show that the real capture is slow."], "members": [{"member": "(+2/+1)", "note": "Its own record has further notes. HSE06's, DD-r²SCAN's and r²SCAN's rest on an extended curve.", "HSE06": 0.04, "DD-r²SCAN": 0.03, "HISS": 0.06}, {"member": "(+1/0)", "note": "Its own record has further notes."}, {"member": "(0/-1)", "note": "Its own record has further notes. HSE06's, DD-r²SCAN's, HISS's and r²SCAN's rest on an extended curve."}, {"member": "(-1/-2)", "note": "Its own record has further notes. HSE06's, DD-r²SCAN's, HISS's and r²SCAN's rest on an extended curve."}]}]}